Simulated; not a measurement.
{"formula": "Pb0.636Sn0.364S", "space_group": "Fm-3m", "property": "random alloy", "of": {"alloy": "Pb1-xSnxS", "x": 0.364}, "method": {"name": "r²SCAN+rVV10 on a special quasirandom cell of 110 atoms, at 0 K and without the entropy of mixing; the gap is HSE06's without spin–orbit coupling, self-consistent on one k-point, plus what a dense mesh adds in the end members, and with degenerate band edges averaged", "program": "The DFT code, and icet 4.0 for the arrangement", "known_error": "In our tests on 56 compounds of Tl, Pb or Bi, HSE06 without spin–orbit coupling missed the measured gap by 0.5 eV on average, and was usually too wide."}, "notes": ["The distances are means over each shared site's 6 nearest atoms.", "The formation energy is relative to fcc Pb, grey Sn and orthorhombic S₈."], "caution": "Some of these results are doubtful; see the notes after them.", "structure": {"cell": {"a": 5.909}, "sites": [[{"Pb": 0.636, "Sn": 0.364}, "4a", 0, 0, 0], ["S", "4b", 0.5, 0.5, 0.5]], "relaxed_in": "r²SCAN+rVV10", "starting_structure": "one between the relaxed PbS and SnS, both begun in the structure of PbS, which is a measured one from the Crystallography Open Database"}, "values": {"band_gap_eV": 0.63, "band_gap_with_spin_orbit_eV": null, "gap_type": "direct", "valence_top_at": "L", "conduction_bottom_at": "L", "bowing_at_this_x_eV": null, "end_members_gaps_in_this_structure_eV": {"PbS": 0.8}, "mixing_energy_meV_per_atom": 2.4, "interaction_parameter_eV_per_shared_site": 0.02, "formation_energy_eV_per_atom": -0.582, "density_g_per_cm3": 6.67, "volume_Å3_per_atom": 25.8, "volume_above_vegards_law_percent": 1.4, "mean_nearest_neighbour_distances_Å": {"Pb–S": 2.97, "Sn–S": 2.94}}, "ground_state": {"method": "r²SCAN+rVV10", "program": "dft", "energy_above_hull_meV_per_atom": 36}, "notes_on_the_results": {"notes": ["The gap with spin–orbit coupling has no value, since the coupling was calculated in r²SCAN+rVV10, whose gap is too small here, beside the coupling's strength in these elements, for its change to be carried over safely to HSE06.", "The bowing has no value, since SnS has no gap without exact exchange, and in HSE06 its bands may come closer than the 0.12 eV at the points that were read, or be inverted.", "By a learned potential, SnS would distort in this structure and gain 39 meV per atom. Its energy and volume leave that out, while the alloy's cell was free to distort, so the mixing energy may be too low, and the departure from Vegard's law may be the distortion's.", "Among measured and predicted phases the hull is of PbSnS2 (Pmc2_1) and PbS (Fm-3m), and lies 34 meV per atom below the end members in this structure, from which the mixing energy is taken.", "The structure is the supercell's average, in PbS's symmetry, and the atoms lie up to 0.28 Å from its sites. A learned potential took the relaxation's first steps, and DFT finished it."]}, "run_times": {"this_property": ["r²SCAN+rVV10 single point, 3 runs (2 atoms): from 3 s (6×6×6 k-mesh) to 8 s (440 k-points) on 4 vCPUs, summing to 16 s.", "r²SCAN+rVV10 relaxation, 2 runs (2 atoms): 5 s (7×7×7 k-mesh, 5 steps) and 5 s (9×9×9 k-mesh, 4 steps) on 4 vCPUs (Intel Xeon 6975P-C).", "r²SCAN+rVV10 single point with band energies, 4 runs (2 atoms): from 3 s (432 k-points, bands at 12 k-points) to 9 s (432 k-points, bands at 97 k-points) on 4 vCPUs, summing to 25 s.", "r²SCAN+rVV10 single point with band energies (110 atoms, 1 k-point, bands at 16 k-points): 3.9 min on 16 vCPUs (Intel Xeon).", "r²SCAN+rVV10+SOC single point with band energies, 4 runs (2 atoms): from 3 s (6×6×6 k-mesh, bands at 7 k-points) to 10 s (55 k-points, bands at 2 k-points) on 4 vCPUs, summing to 27 s.", "The learned potential PET-MAD, first guess at the structure, which DFT may not use (2 atoms): 11 s on 4 vCPUs (AMD EPYC).", "r²SCAN+rVV10 single point, 3 runs (2 atoms): from 4 s (9×9×9 k-mesh) to 7 s (440 k-points) on 4 vCPUs (Intel Xeon), summing to 17 s.", "r²SCAN+rVV10 relaxation (2 atoms, 7×7×7 k-mesh, 5 steps): 12 s on 4 vCPUs (Intel Xeon).", "r²SCAN+rVV10 relaxation (110 atoms, 2×2×2 k-mesh, 7 steps): 7.3 min on 16 vCPUs (Intel Xeon).", "r²SCAN+rVV10 single point with band energies, 6 runs (2 atoms, 432 k-points): from 6 s (bands at 98 k-points) to 11 s (bands at 470 k-points) on 4 vCPUs (Intel Xeon), summing to 43 s.", "The learned potential PET-MAD, relaxations of the shaken end members, with the choice of their supercell (110 atoms): 3.4 min on 4 vCPUs (AMD EPYC).", "HSE06 single point with band energies, 4 runs (2 atoms, bands at 2 k-points): from 7 s (55 k-points) to 15 s (7×7×7 k-mesh) on 16 vCPUs (Intel Xeon), summing to 44 s.", "icet and the learned potential PET-MAD, search for a special quasirandom structure, and its relaxation to start DFT from (110 atoms): 2.2 min on 4 vCPUs (AMD EPYC).", "HSE06 single point with unfolded bands (110 atoms, 1 k-point, bands at 1 k-point): 30 min on 32 vCPUs (Intel Xeon).", "HSE06 single point with unfolded bands (110 atoms, 1 k-point, bands at 1 k-point): 14 min on 60 vCPUs (Intel Xeon).", "r²SCAN+rVV10+SOC single point with band energies (110 atoms, 1 k-point, bands at 1 k-point): 82 s on 16 vCPUs (AMD EPYC).", "Together these used 34 vCPU-hours.", "Of these, the runs added for a random alloy's supercell (methods run: r²SCAN+rVV10, a learned potential, HSE06, r²SCAN+rVV10+SOC) used 34 vCPU-hours.", "A calculation may also rest on runs that weren't added for it.", "Its runs, timed or not, include those on its pure end members."]}}